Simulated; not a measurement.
{"film": "amorphous HfO₂", "guest": "Re", "charge": "+3", "method": "Plane-wave PAW DFT in our DFT code, at Γ, in fixed periodic cells with one added atom of the guest. Many starts were proposed by a learned potential, and r²SCAN found every structure here, with a cutoff of 330 eV, coarse grids and a held total spin. Energies are single points at those structures, with a free spin and the program's search for lower electronic states, in r²SCAN, r²SCAN+rVV10 and PBEsol at 570 eV, and in HSE06 and DD-PBE0 at 510 eV. (The cutoffs are smooth, and the program's warnings quote their upper ends, 10% higher.) Another method may prefer another site, spin or path than r²SCAN's. DD-PBE0 is PBE0 with 1/ε∞ of exact exchange, here 0.23. A full shell with a wide gap was tested for a magnetic state only in r²SCAN. There is no spin–orbit coupling, and no thermal or zero-point term. A cell's highest filled and lowest empty Kohn–Sham levels are given where they lie at the guest, shifted for its images, which can put them outside the gap.", "cells": "The film is modelled by 6 periodic cells, with no surface, which were chosen from 12 for a low energy and a wide gap. First the learned potential PET-MAD-S 1.6 quenched them from the melt at a median rate of about 70 K/ps, with springs to keep hot anions from pairing. r²SCAN, in an earlier build of our DFT code, then aged each by keeping whichever of over 100 local disturbances lowered it, and r²SCAN+rVV10 relaxed it to zero stress. This record uses 4 of them.", "check_against_measurements": "This film and charge haven't been checked. In the method's main check, which it missed, singly charged ions' barriers in SiO₂ and As₂Se₃ were about a quarter too low. Six looser comparisons were from 56% too low to 31% too high, and four disputed or doubtful measurements were missed by factors of 2 to 9.", "known_errors": "Cells' barriers scatter by a median 21% of their mean. A missed chain leaves a barrier too high, and a missed site too low. Searched twice as hard from another seed, 11 barriers under 2.8 eV moved by a mean of 7% (37% at worst). Higher ones are usually too high: 11 moved by a mean of 12% (39% at worst), mostly downwards. The RPA, at r²SCAN's structures, differed from 113 full shells' barriers by a mean of 4%, and VASP's r²SCAN from 14 barriers by 1%. In cells four times as large, 9 barriers at charge +1 moved by a mean of 1.4%, and 3 other saddles weren't found again. Real films have rarer and deeper traps, and other defects, than a few small cells do.", "film_alone": {"atoms_in_a_cell": {"Hf": 36, "O": 72}, "density_g_per_cm3": 9.71, "r²SCAN_permittivity_at_Γ_as_a_median_of_three_cells": {"static": 19.0, "optical": 4.43}, "gap_at_Γ_eV": {"r²SCAN": 4.46, "r²SCAN+rVV10": 4.43, "PBEsol": 3.91, "HSE06": 5.57, "DD-PBE0": 6.14}}, "definitions": "A cell's barrier is the highest top on the lowest chain of hops found that takes the guest from its lowest site to a site at least 10 Å away, and counts from the lowest site. The search, in r²SCAN, pulled the guest from the low sites in many directions, ran elastic bands between some of them, converged the saddles that mattered, and relaxed to both sides of each. The other methods were run only at the first site and r²SCAN's one or two highest tops, so they can miss their own highest. It's that atom's own barrier, with no field and no other defect. The charge is the whole cell's, and the barrier has no correction for its images. The film's strain energy is that of its atoms as they stand, with the guest taken away, over the untouched film. Its lasting change compares the last site with the first, each emptied and relaxed. Two of the film's atoms count as bonded up to 0.33 Å over their covalent radii's sum, unless both are Si, Ge, B or P and they share two or more N, O or C neighbours. A bond is listed as broken or made only if their distance also changes by over 0.5 Å, and a metal's contacts with metals, Si or Ge aren't listed.", "this_charge's_mean_energy_over_the_stablest_at_mid-gap_eV": {"r²SCAN": 0.0, "HSE06": 0.14}, "methods_spread_percent_of_r²SCAN's": 6, "methods_agree_on_the_cells'_order": true, "rates": {"about": "log₁₀ of the rate a second of such a move, from each method's mean barrier, with an assumed prefactor of 10¹³ a second, no field, and the film and the charge unchanged. An error of 0.2 eV is 1.5 powers of ten at 400 °C.", "100 °C": {"r²SCAN": -42.0, "r²SCAN+rVV10": -42.2, "PBEsol": -39.0, "HSE06": -42.2, "DD-PBE0": -42.5, "r²SCAN's_slowest_and_fastest_cells": [-53.5, -25.2]}, "400 °C": {"r²SCAN": -17.5, "r²SCAN+rVV10": -17.6, "PBEsol": -15.8, "HSE06": -17.6, "DD-PBE0": -17.8, "r²SCAN's_slowest_and_fastest_cells": [-23.9, -8.2]}}, "by_cell": {"cell 1": {"search": "11 paths that a learned potential proposed, 548 pulls and 27 bands met 455 sites and 70 converged saddles, in 30,126 force calls, of which the last 6,269 gained little or nothing.", "r²SCAN": {"lowest_site": {"film's_bonds_changed": {"broken": {"Hf–O": 24}, "made": {"Hf–O": 24}}, "neighbours_Å": "O 2.04, O 2.05, O 2.07, O 2.10, O 2.11, O 2.20, Hf 2.71", "guest's_Bader_charge_e": 1.81, "cell's_moment_μB": 2.0, "guest's_Hirshfeld_moment_μB": 1.5, "highest_filled_level": {"over_the_film's_valence_edge_eV": 1.53, "share_on_the_guest": 0.49}, "lowest_empty_level": {"over_the_film's_valence_edge_eV": 2.96, "share_on_the_guest": 0.55}, "film's_strain_energy_eV": 6.0, "atoms_within_3.6_Å_of_the_guest_xyz": "O -0.47 -1.97 -0.28; O 0.64 0.20 1.94; O -0.58 0.48 -1.93; O 0.79 1.94 0.14; O -1.61 0.74 1.15; O 1.62 -0.83 -1.23; Hf 2.60 0.74 -0.21; Hf 0.11 -1.39 -2.58; Hf -0.25 2.31 2.11; Hf 0.66 -1.50 2.97; O -3.18 0.01 -1.21"}, "highest_top": {"distance_from_the_lowest_site_Å": 4.7, "film's_bonds_changed_since_then": {"broken": {"Hf–O": 18}, "made": {"Hf–O": 15}}, "guest's_Bader_charge_e": 1.51, "cell's_moment_μB": 2.0, "guest's_Hirshfeld_moment_μB": 1.26, "highest_filled_level": {"over_the_film's_valence_edge_eV": 1.11, "share_on_the_guest": 0.49}, "lowest_empty_level": {"over_the_film's_valence_edge_eV": 2.51, "share_on_the_guest": 0.48}, "film's_strain_energy_eV": 8.91, "atoms_within_3.6_Å_of_the_guest_xyz": "O 0.70 1.65 0.36; O 1.52 -0.32 -0.99; O -1.82 -0.71 -0.31; O 0.34 -2.02 0.27; Hf -1.11 0.23 -2.44; Hf 2.61 0.31 0.70; O -1.56 -0.24 2.27; Hf -1.46 -2.12 1.32; O -2.34 1.64 -1.13; Hf 1.26 2.72 -1.46; O 1.72 0.62 2.82; O -0.07 1.91 -2.81; O -1.37 -1.95 -2.52; Hf -3.52 0.44 0.35; O 0.42 -1.95 2.95"}, "hops": [{"top_eV": 3.21, "top_is": "the highest point of a pull or a band, as no saddle converged", "neighbours_at_the_top_Å": "O 1.93, O 1.98, O 2.08, O 2.12, O 2.49, O 2.56", "next_site_eV": 1.86, "guest_moves_Å": 1.0, "film's_largest_move_Å": 1.8, "lesser_sites_passed": 1}, {"top_eV": 3.21, "neighbours_at_the_top_Å": "O 1.82, O 1.94, O 1.98, O 2.00", "next_site_eV": 1.29, "neighbours_there_Å": "O 1.98, O 2.01, O 2.04, O 2.09, O 2.13, O 2.17, Hf 2.65", "guest_moves_Å": 2.2, "film's_largest_move_Å": 2.0, "lesser_sites_passed": 1}, {"top_eV": 2.51, "next_site_eV": 1.23, "neighbours_there_Å": "O 1.98, O 2.01, O 2.04, O 2.09, O 2.13, O 2.18, Hf 2.65", "guest_moves_Å": 0.0, "film's_largest_move_Å": 0.6, "lesser_sites_passed": 3}, {"top_eV": 4.02, "next_site_eV": 0.59, "neighbours_there_Å": "O 1.98, O 2.04, O 2.05, O 2.06, O 2.08, O 2.63", "guest_moves_Å": 5.2, "film's_largest_move_Å": 2.5, "lesser_sites_passed": 6}, {"top_eV": 2.86, "next_site_eV": 1.7, "neighbours_there_Å": "O 1.97, O 2.02, O 2.04, O 2.07, O 2.13, O 2.17", "guest_moves_Å": 2.7, "film's_largest_move_Å": 1.6, "lesser_sites_passed": 3}, {"top_eV": 3.6, "next_site_eV": 3.56, "guest_moves_Å": 0.9, "film's_largest_move_Å": 1.0}], "film's_bonds_changed_at_the_end": {"broken": {"Hf–O": 24}, "made": {"Hf–O": 18}}, "lasting_change_in_the_film_eV": -0.62}}, "cell 2": {"search": "691 pulls and 29 bands met 524 sites and 51 converged saddles, in 37,021 force calls, of which the last 1,362 gained little or nothing. It had gone on from a lower site that was found after it first ended.", "r²SCAN": {"lowest_site": {"film's_bonds_changed": {"broken": {"Hf–O": 35}, "made": {"Hf–O": 34}}, "guest's_Bader_charge_e": 1.76, "cell's_moment_μB": 2.0, "guest's_Hirshfeld_moment_μB": 1.5, "highest_filled_level": {"over_the_film's_valence_edge_eV": 1.13, "share_on_the_guest": 0.54}, "lowest_empty_level": {"over_the_film's_valence_edge_eV": 2.5, "share_on_the_guest": 0.56}, "film's_strain_energy_eV": 2.89}, "highest_top": {"distance_from_the_lowest_site_Å": 3.4, "film's_bonds_changed_since_then": {"broken": {"Hf–O": 11}, "made": {"Hf–O": 11}}, "guest's_Bader_charge_e": 1.64, "cell's_moment_μB": 2.0, "guest's_Hirshfeld_moment_μB": 1.33, "highest_filled_level": {"over_the_film's_valence_edge_eV": 1.04, "share_on_the_guest": 0.48}, "lowest_empty_level": {"over_the_film's_valence_edge_eV": 2.07, "share_on_the_guest": 0.57}, "film's_strain_energy_eV": 6.5}, "hops": [{"top_eV": 2.64, "top_is": "a site with next to no barrier beside it", "neighbours_at_the_top_Å": "O 1.89, O 1.99, O 2.07, O 2.13, O 2.19, O 2.59", "next_site_eV": 0.39, "neighbours_there_Å": "O 1.95, O 2.01, O 2.09, O 2.10, O 2.24, O 2.26", "guest_moves_Å": 0.3, "film's_largest_move_Å": 1.3, "lesser_sites_passed": 1}, {"top_eV": 4.92, "next_site_eV": 2.12, "neighbours_there_Å": "O 1.94, O 2.03, O 2.05, O 2.06, O 2.11, O 2.12, Hf 2.65", "guest_moves_Å": 4.7, "film's_largest_move_Å": 1.4, "lesser_sites_passed": 10}, {"top_eV": 4.32, "top_is": "the highest point of a pull or a band, as no saddle converged", "neighbours_at_the_top_Å": "O 1.84, O 1.95, O 1.97, O 2.36, O 2.42, Hf 2.65, O 2.67, O 2.73", "next_site_eV": 0.95, "neighbours_there_Å": "O 2.01, O 2.02, O 2.04, O 2.05, O 2.07, O 2.09", "guest_moves_Å": 3.3, "film's_largest_move_Å": 2.6, "lesser_sites_passed": 5}, {"top_eV": 4.37, "top_is": "the highest point of a pull or a band, as no saddle converged", "neighbours_at_the_top_Å": "O 1.93, O 1.97, O 2.05, O 2.12, O 2.14, Hf 2.73", "next_site_eV": 1.31, "neighbours_there_Å": "O 1.99, O 2.02, O 2.03, O 2.06, O 2.17, O 2.21", "guest_moves_Å": 2.3, "film's_largest_move_Å": 1.2, "lesser_sites_passed": 3}, {"top_eV": 4.76, "neighbours_at_the_top_Å": "O 1.91, O 1.91, O 2.02, O 2.10, O 2.17, O 2.37, Hf 2.53", "next_site_eV": 1.99, "neighbours_there_Å": "O 1.88, O 2.02, O 2.05, O 2.10, O 2.12, O 2.18, Hf 2.70", "guest_moves_Å": 4.0, "film's_largest_move_Å": 1.0, "lesser_sites_passed": 7}, {"top_eV": 4.57, "top_is": "the highest point of a pull or a band, as no saddle converged", "neighbours_at_the_top_Å": "O 1.91, O 1.93, O 2.01, O 2.26, O 2.48, Hf 2.48, O 2.49, O 2.52", "next_site_eV": 3.37, "neighbours_there_Å": "O 2.00, O 2.02, O 2.02, O 2.05, O 2.15, O 2.16, Hf 2.63", "guest_moves_Å": 2.9, "film's_largest_move_Å": 1.4, "lesser_sites_passed": 5}], "film's_bonds_changed_at_the_end": {"broken": {"Hf–O": 22}, "made": {"Hf–O": 26}}, "lasting_change_in_the_film_eV": 0.75}}, "cell 3": {"search": "14 paths that a learned potential proposed, 278 pulls and 23 bands met 203 sites and 50 converged saddles, in 14,122 force calls, of which the last 5,227 gained little or nothing.", "r²SCAN": {"lowest_site": {"film's_bonds_changed": {"broken": {"Hf–O": 6}, "made": {"Hf–O": 4}}, "neighbours_Å": "O 2.02, O 2.04, O 2.08, O 2.09, O 2.16, O 2.17", "guest's_Bader_charge_e": 1.87, "cell's_moment_μB": 2.0, "guest's_Hirshfeld_moment_μB": 1.61, "highest_filled_level": {"over_the_film's_valence_edge_eV": 1.77, "share_on_the_guest": 0.52}, "lowest_empty_level": {"over_the_film's_valence_edge_eV": 3.36, "share_on_the_guest": 0.57}, "film's_strain_energy_eV": 7.44}, "highest_top": {"distance_from_the_lowest_site_Å": 4.5, "film's_bonds_changed_since_then": {"broken": {"Hf–O": 9}, "made": {"Hf–O": 6}}, "neighbours_Å": "O 1.85, O 1.97, O 2.00, O 2.04", "guest's_Bader_charge_e": 1.73, "cell's_moment_μB": 4.0, "guest's_Hirshfeld_moment_μB": 2.87, "highest_filled_level": {"over_the_film's_valence_edge_eV": 1.3, "share_on_the_guest": 0.53}, "lowest_empty_level": {"over_the_film's_valence_edge_eV": 2.74, "share_on_the_guest": 0.64}, "film's_strain_energy_eV": 6.35}, "hops": [{"top_eV": 1.86, "neighbours_at_the_top_Å": "O 1.86, O 1.87, O 1.95, O 2.42, Hf 2.66, O 2.67, O 2.76", "next_site_eV": 0.77, "neighbours_there_Å": "O 1.86, O 1.87, O 1.94, O 2.18, Hf 2.83", "guest_moves_Å": 1.5, "film's_largest_move_Å": 1.7, "lesser_sites_passed": 1}, {"top_eV": 1.76, "neighbours_at_the_top_Å": "O 1.95, O 2.18, O 2.21, O 2.22, O 2.23, O 2.73", "next_site_eV": 0.71, "neighbours_there_Å": "O 1.84, O 2.00, O 2.02, O 2.06", "guest_moves_Å": 1.4, "film's_largest_move_Å": 1.2, "lesser_sites_passed": 4}, {"top_eV": 1.15, "neighbours_at_the_top_Å": "O 1.90, O 2.02, O 2.04, O 2.37, O 2.62", "next_site_eV": 0.03, "neighbours_there_Å": "O 1.89, O 1.94, O 1.95, O 2.13", "guest_moves_Å": 1.2, "film's_largest_move_Å": 0.8}, {"top_eV": 2.83, "neighbours_at_the_top_Å": "O 1.85, O 1.97, O 2.00, O 2.04", "next_site_eV": 1.21, "guest_moves_Å": 2.8, "film's_largest_move_Å": 0.9, "lesser_sites_passed": 2}, {"top_eV": 2.58, "neighbours_at_the_top_Å": "O 2.00, O 2.00, O 2.03, O 2.15, O 2.19, O 2.44, Hf 2.62", "next_site_eV": 0.6, "neighbours_there_Å": "O 1.92, O 1.99, O 2.06, O 2.20, O 2.20, Hf 2.77", "guest_moves_Å": 3.8, "film's_largest_move_Å": 1.0, "lesser_sites_passed": 9}, {"top_eV": 2.47, "neighbours_at_the_top_Å": "O 1.84, O 1.91, O 1.91, O 2.35", "next_site_eV": 1.92, "neighbours_there_Å": "O 1.88, O 1.99, O 2.02, O 2.02, O 2.17", "guest_moves_Å": 3.0, "film's_largest_move_Å": 2.3, "lesser_sites_passed": 3}], "film's_bonds_changed_at_the_end": {"broken": {"Hf–O": 7}, "made": {"Hf–O": 7}}, "lasting_change_in_the_film_eV": -3.0}}}, "doubts": ["Some of these results are doubtful; see the notes after them."], "notes_on_the_results": {"doubts": ["The search in cell 2 was still finding lower chains or sites near its end.", "At the highest top in cell 3, the state in r²SCAN, r²SCAN+rVV10, PBEsol, HSE06 and DD-PBE0 has a moment of about 4 μB, but the structure was found with 2.", "In cell 4 the guest leaves the film damaged, so a lower way probably exists, which may be a collective one."]}, "run_times": ["further relaxations at one charge, in r²SCAN at the searches' cutoff, in our DFT code, 4 runs (109 atoms): 141 to 183 s each on one H100.", "a stretch of the search for hops, in r²SCAN at the searches' cutoff, in our DFT code, 13 runs (109 atoms): 61 to 4,300 s each on one H100.", "searches for saddles and their ends with a learned potential, and not DFT, 10 runs (109 atoms): 728 to 925 s each on one shared H100.", "saddles from proposed paths, in r²SCAN at the searches' cutoff, in our DFT code, 3 runs (109 atoms): 312 to 963 s each on one H100.", "bands that could complete a lower chain, in r²SCAN at the searches' cutoff, in our DFT code, 3 runs (109 atoms): 119 to 222 s each on one H100.", "single points in r²SCAN, with the search for lower states, in our DFT code, 17 runs (108 to 109 atoms): 110 to 3,727 s each on 8 vCPUs (AMD EPYC 9755, Intel Xeon).", "single points in r²SCAN, then r²SCAN+rVV10, then PBEsol, with the search for lower states, in our DFT code, 9 runs (109 atoms): 438 to 2,524 s each on 8 vCPUs (AMD EPYC 9755, AMD EPYC 9845).", "single points in HSE06, then DD-PBE0, with the search for lower states, in our DFT code, 9 runs (109 atoms): 32 to 97 s each on one H100.", "relaxations of the film with the guest taken out, in r²SCAN at the searches' cutoff, in our DFT code, 5 runs (108 atoms): 330 to 637 s each on 4 vCPUs (AMD EPYC 9755)."]}